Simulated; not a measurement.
{"material": "A free film of monoclinic (P2₁/c) HfO2 with (100) faces, 6 layers of cations thick, at its crystal's own lattice, with 2 × (HCl taken up) on each face of the cell", "series": ["A free film of monoclinic (P2₁/c) HfO2 with (100) faces, 6 layers of cations thick, at its crystal's own lattice, with both faces ended alike. What changes is the ending.", "A free film of HfO2 with faces that come from the fluorite cube's {100}, 6 layers of cations thick, at its crystal's own lattice, with 2 × (HCl taken up) on each face of the cell. What changes is the phase and its face.", "A free film of monoclinic (P2₁/c) HfO2 with (100) faces, 6 layers of cations thick, at its crystal's own lattice, with n × (HCl taken up) on each face of the cell. What changes is the number n.", "A free film of a compound in the phase monoclinic (P2₁/c) with (100) faces, 6 layers of cations thick, at its crystal's own lattice, with 2 × (HCl taken up) on each face of the cell. What changes is the compound."], "method": "Plane-wave PAW DFT in VASP 6.6.1, with static nuclei and a 600 eV cutoff, on a neutral periodic film of Hf12O24Cl4H4 with 14 Å of vacuum and a dipole correction. It was cut from the crystal's r²SCAN+rVV10 structure (indexed on a cell of 5.087, 5.183 and 5.249 Å at 90.0°, 99.3° and 90.0°), with a face of 5.183 × 5.249 Å at 90.0°. Energies are on a 2×2 k-mesh that is shifted off Γ. Levels are on a 2×2 one with Γ, which can miss a band's edge, and so are HSE06's energies, as differences from r²SCAN+rVV10's. One-shot HSE06 is HSE06's energy and levels on r²SCAN+rVV10's orbitals, without self-consistency. There is no vibrational energy, substrate or electrode. The learned potential PET-MAD, with an electrostatic term of ours, relaxed 660 arrangements of a face on 2 cuts of the crystal, with the inside held, and then 21 whole films. With its steps, r²SCAN+rVV10 relaxed 1 structure. No larger cell was searched, and no other phase unless the film fell into it. Every atom was free, with no symmetry. The other functionals' values are single points on that structure and on its crystal's. By our own marks, a film keeps its phase if at most a twentieth of its middle layers' bonds break, as few are new, and as vectors they lie within 0.42 Å of the crystal's on average. A bond that moves by over 1.2 Å counts as broken.", "known_errors": ["We have no measured energy for this sort of ending.", "The crystals' ionisation energies in HSE06, one-shot or self-consistent, against 9 from photoemission on oxides and GaN: 7% off on average (our mark is 10%), and 3 are too large in size; the changes between them are 71% off (mark 50%), and 24 of 27 go the right way. This missed our marks.", "A search with twice the effort, from another seed, found a lower form, by over 0.02 J/m², in 3 of 34 films with an ending or moved ions that keep their phase. The largest gain was 0.09 J/m², or 8% of their mean surface energy.", "The records give the forms so found, but a film with no such start may have missed as much.", "With hydrogen on the faces, the levels depend on which of several nearly tied arrangements is lowest. In 33 of our first 94 watered films with several forms, those within 0.1 eV of each other differed by over 0.5 eV in the vacuum's step, and by up to 1.9 eV, or 30% of an ionisation energy.", "In PBEsol, Quantum ESPRESSO's energies for each area differ from VASP's by 1.1% on average, in 82 of our bare films.", "On average over the 348 of our bare HfO2 films that had both, one-shot HSE06 differs from self-consistent HSE06 by 0.3% in the energy for each area, +0.05 eV (+0.6%) in the ionisation energy and +0.13 eV (+2.5%) in the gap.", "Another code, our DFT code, with its own PAW files, puts the polar, antipolar and tetragonal crystals' r²SCAN+rVV10 energies over the monoclinic's within 2.1 meV per cation of VASP's, and within 3.5%."], "thickness_at_the_crystal's_density_nm": 1.51, "r²SCAN+rVV10_phase": "Of the 40 bonds that its middle has as cut, it has broken 0, and it has made 0 new. As vectors they lie 0.02 Å from the crystal's. The coordination there is 6.8. So it keeps its phase.", "energies": {"about": "The film's energy over that of its crystal and the gases, for the area of its two faces, so it's their mean. The cell takes up 4 HCl, as free molecules at 0 K.", "surface_energy_J_per_m2": {"r²SCAN+rVV10": -0.155, "r²SCAN": -0.124, "PBEsol": -0.164, "LDA": -0.419, "one-shot HSE06": -0.043, "HSE06": -0.048}, "the_compound's_usual_phase": "monoclinic (P2₁/c)", "the_film's_energy_over_that_phase's_crystal_and_the_gases_meV_per_cation": {"r²SCAN+rVV10": -43.7, "r²SCAN": -35.1, "PBEsol": -46.3, "LDA": -118.5, "one-shot HSE06": -12.2, "HSE06": -13.5}, "coverage": "7.35 × (HCl taken up) per nm²", "energy_of_the_change_from_the_bare_film_eV": {"for": "each (HCl taken up)", "r²SCAN+rVV10": -2.0, "r²SCAN": -1.773, "PBEsol": -1.68, "LDA": -2.083, "one-shot HSE06": -1.587, "HSE06": -1.587, "methods_agree_on_the_sign": "yes"}}, "r²SCAN+rVV10_stress": {"about": "The film's stress beyond its crystal's, as the mean of its two faces. It's positive where a face would shrink, and x is along the cell's first axis.", "surface_stress_N_per_m": {"xx": -3.03, "yy": 0.64, "xy": 0.01}}, "levels_eV": {"the_top's_vacuum_over_the_bottom's": {"r²SCAN+rVV10": 0.0, "r²SCAN": 0.0, "PBEsol": 0.0, "LDA": 0.0, "HSE06": 0.0}, "about_the_edges": "Against the vacuum beside each face. The film's own edges are its last filled and first empty levels, wherever in the film they lie. The crystal's edges are those of the bulk, placed by the mean potential at the middle layers' cations, so they leave out surface states and confinement.", "the_film's_own_edges": {"r²SCAN+rVV10": {"top": {"ionisation_energy": 7.95, "electron_affinity": 3.93}, "bottom": {"ionisation_energy": 7.95, "electron_affinity": 3.92}, "gap": 4.03}, "one-shot HSE06": {"top": {"ionisation_energy": 8.58, "electron_affinity": 3.45}, "bottom": {"ionisation_energy": 8.58, "electron_affinity": 3.45}, "gap": 5.13}, "HSE06": {"top": {"ionisation_energy": 8.54, "electron_affinity": 3.58}, "bottom": {"ionisation_energy": 8.54, "electron_affinity": 3.58}, "gap": 4.96}}, "the_crystal's_edges": {"r²SCAN+rVV10": {"top": {"ionisation_energy": 8.62, "electron_affinity": 4.06}, "bottom": {"ionisation_energy": 8.62, "electron_affinity": 4.06}, "gap": 4.55}, "one-shot HSE06": {"top": {"ionisation_energy": 9.36, "electron_affinity": 3.6}, "bottom": {"ionisation_energy": 9.36, "electron_affinity": 3.6}, "gap": 5.76}, "HSE06": {"top": {"ionisation_energy": 9.38, "electron_affinity": 3.73}, "bottom": {"ionisation_energy": 9.38, "electron_affinity": 3.73}, "gap": 5.66}}, "change_in_the_crystal's_ionisation_energy_from_the_bare_film_as_the_faces'_mean": {"r²SCAN+rVV10": 0.68, "one-shot HSE06": 0.69, "HSE06": 0.7, "methods_agree_on_the_sign": "yes"}}, "r²SCAN+rVV10_structure": {"about": "Coordinations are Hoppe's effective ones, with their weighted bond lengths. An anion's charge is Bader's, with its hydrogens'. A face's anions are those down to 1.2 Å under its outer layer of cations.", "space_group_within_0.05_A": "P2_1/c", "its_cut_leaves_two_like_faces": true, "the_crystal": {"coordination": 6.8, "bond_A": 2.125, "bader_charge_e": 2.65, "anions": ["4 O on 3 cations at 2.08 Å, -1.30 e", "4 O on 4 cations at 2.19 Å, -1.35 e"]}, "layers_of_cations_from_the_top": {"coordination": [6.7, 6.8, 6.8, 6.8, 6.8, 6.7], "bond_A": [2.209, 2.126, 2.126, 2.126, 2.126, 2.209], "bader_charge_e": [2.62, 2.66, 2.65, 2.65, 2.66, 2.62]}, "spacings_between_them_A": [2.226, 2.779, 2.238, 2.779, 2.227], "their_changes_from_the_crystal's_percent": [-0.6, -0.1, 0.0, -0.1, -0.5], "each_face's_anions_and_any_foreign_ones_inside": {"top": ["2 Cl on 1 cation at 2.39 Å, -0.63 e", "2 O on 4 cations at 2.17 Å, -1.34 e", "2 OH on 2 cations at 2.14 Å, -0.66 e"], "bottom": ["2 Cl on 1 cation at 2.39 Å, -0.63 e", "2 O on 4 cations at 2.17 Å, -1.34 e", "2 OH on 2 cations at 2.14 Å, -0.66 e"]}, "cell_A": [[5.183, 0.0, 0.0], [0.0, 5.249, 0.0], [0.0, 0.0, 30.8]], "fractional_positions": {"Cl": "0.0742 0.6544 0.7727; 0.4251 0.1544 0.7727; 0.5741 0.1222 0.2273; 0.9249 0.6222 0.2273", "H": "0.9449 0.1624 0.7530; 0.5543 0.6624 0.7530; 0.4448 0.6138 0.2470; 0.0543 0.1139 0.2470", "O": "0.8932 0.1237 0.7235; 0.6061 0.6238 0.7235; 0.2349 0.4867 0.6711; 0.2644 0.9867 0.6710; 0.7411 0.9766 0.6542; 0.7582 0.4766 0.6542; 0.1538 0.8816 0.5939; 0.3455 0.3816 0.5939; 0.6542 0.7383 0.5690; 0.8453 0.2383 0.5690; 0.2406 0.6474 0.5087; 0.2587 0.1474 0.5087; 0.7406 0.1279 0.4913; 0.7587 0.6279 0.4913; 0.1541 0.0373 0.4310; 0.3451 0.5373 0.4310; 0.6539 0.8940 0.4061; 0.8455 0.3941 0.4061; 0.2410 0.7993 0.3458; 0.2581 0.2992 0.3458; 0.7348 0.2893 0.3289; 0.7643 0.7894 0.3289; 0.3930 0.6524 0.2765; 0.1060 0.1525 0.2765", "Hf": "0.9644 0.7425 0.6988; 0.5349 0.2425 0.6988; 0.4607 0.7239 0.6266; 0.0386 0.2239 0.6266; 0.9590 0.8951 0.5363; 0.5403 0.3951 0.5363; 0.4590 0.8804 0.4637; 0.0403 0.3804 0.4637; 0.9606 0.0520 0.3734; 0.5385 0.5519 0.3734; 0.4643 0.0335 0.3011; 0.0348 0.5335 0.3011"}}, "run_times": ["a crystal's r²SCAN+rVV10 relaxation in VASP, with steps from PET-MAD (12 atoms): 473 s on 16 vCPUs (AMD EPYC).", "a search of the faces with the learned potential PET-MAD, 7 runs (36 to 44 atoms): 113 to 415 s each on 16 vCPUs (AMD EPYC, Intel Xeon).", "a film's r²SCAN+rVV10 relaxation in VASP, with steps from PET-MAD, 4 runs (36 to 44 atoms): 467 to 580 s each on 16 vCPUs (AMD EPYC).", "relaxations with the learned potential PET-MAD, 4 runs (36 to 44 atoms): 23 to 49 s each on 8 vCPUs (AMD EPYC, Intel Xeon).", "a film's single points in VASP, in r²SCAN+rVV10, r²SCAN, PBEsol and the LDA, with Bader's charges by critic2, 2 runs (36 to 44 atoms): 401 to 875 s each on 16 vCPUs (AMD EPYC, Intel Xeon).", "a film's one-shot HSE06 single point in VASP, after one in r²SCAN+rVV10, 2 runs (36 to 44 atoms): 342 to 400 s each on 16 vCPUs (AMD EPYC).", "a film's HSE06 single point in VASP, after one in r²SCAN+rVV10, 2 runs (36 to 44 atoms): 1,178 to 2,671 s each on 32 vCPUs (AMD EPYC, Intel Xeon).", "a crystal's single points in VASP, in r²SCAN+rVV10, r²SCAN, PBEsol and the LDA, with Bader's charges by critic2 (12 atoms): 158 s on 8 vCPUs (AMD EPYC).", "a crystal's one-shot HSE06 single point in VASP, after one in r²SCAN+rVV10, 2 runs (12 atoms): 101 to 135 s each on 8 vCPUs (AMD EPYC).", "a crystal's HSE06 single point in VASP, after one in r²SCAN+rVV10 (12 atoms): 631 s on 16 vCPUs (AMD EPYC).", "a crystal's single points in VASP, in r²SCAN+rVV10, r²SCAN, PBEsol and the LDA, with Bader's charges by critic2 (12 atoms): 176 s on 16 vCPUs (AMD EPYC).", "a crystal's HSE06 single point in VASP, after one in r²SCAN+rVV10 (12 atoms): 583 s on 32 vCPUs (AMD EPYC).", "a molecule's r²SCAN+rVV10 relaxation in VASP, and its single points in the other functionals (2 atoms): 239 s on 16 vCPUs (AMD EPYC)."]}